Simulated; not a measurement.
{"series": "on β-Si₃N₄(0001) with 6.0 NH₂ and 6.0 NH per nm²: first GaMe₃ binds at N–H and loses Me as CH₄; then NH₃ replaces the grafted group's Me with NH₂, releasing CH₄ (twice); and in this step TiL₄ binds at the grafted group's N–H and loses L as HL", "what_changes": "the ligand L", "about": "These values are gathered from the members' own records, and the series may have further members that aren't given here. A pair of members is compared in the methods that have both. The methods disagree on it if two put it in opposite orders, each by more than any stated margin, and it's otherwise too close to tell if one is within that margin. Signs are counted likewise. A percentage is null where the mean size is within the margin. Agreement between methods doesn't show that they're right.", "quantities": [{"quantity": "the barrier from the lowest earlier minimum on the surface to the saddle, in eV", "methods_and_checks": [{"for": ["Cl"], "about": "Plane-wave PAW DFT on slabs in VASP 6.6.1, with no zero-point terms. A learned potential proposed the structures, r²SCAN+rVV10 converged them, and any other method is a single point on those. This sort of step missed our check against measurements. Against 4 measured apparent activation energies, of silanes with silica's OH and of water with Al–CH₃, with zero-point terms added, r²SCAN+rVV10 was off by 0.27 eV on average (31% of their mean size), and too low in 2. On the same structures the error was 0.26 eV (30%) in HSE06-D3(BJ), 0.28 eV (33%) in rev-vdW-DF2, 0.48 eV (56%) in RPBE. Of 5 differences over 0.3 eV between those cases, r²SCAN+rVV10 had the right sign in 3, and was off by 0.45 eV (55%) on average. One reference was measured in supercritical CO₂, and one is our slope through two measured rates. No barrier of a metal precursor, or on a nitride, was checked. As a rough test of energies, one molecule's ligand exchanges in r²SCAN+rVV10 released this share of a whole cycle's measured heat, which includes the film's condensation: 72% for Al₂O₃. These checks, and any counts of repeated searches, are from calculations in our DFT code, another code. On our DFT code's structures for 81 cases, VASP's barriers and energies differed from that code's by a mean 0.016 eV in r²SCAN+rVV10 (1.4% of their mean size), by 0.009 eV or less in HSE06-D3(BJ) and RPBE (under 1%), and by 0.031 eV in rev-vdW-DF2 (3%). In the 38 quickest of 64 cases that were repeated whole, r²SCAN+rVV10's values differed by a median 0.013 eV (1%). But three of those searches ended with another path or site, and had values up to fourfold, or 1.5 eV, apart. RPBE has no dispersion term, so can put a state that dispersion binds, as it does a large adsorbed molecule, far too high. The methods' agreement is therefore also counted without it. A value “on a cluster” is a hybrid's on the slab, corrected to the named method on a cluster that is cut from it, and so isn't independent of that hybrid's."}, {"for": ["NMe₂"], "about": "Plane-wave PAW DFT on slabs in VASP 6.6.1, with no zero-point terms. A learned potential proposed the structures, r²SCAN+rVV10 converged them, and any other method is a single point on those. This sort of step missed our check against measurements. Against 4 measured apparent activation energies, of silanes with silica's OH and of water with Al–CH₃, with zero-point terms added, r²SCAN+rVV10 was off by 0.27 eV on average (31% of their mean size), and too low in 2. On the same structures the error was 0.26 eV (30%) in HSE06-D3(BJ), 0.28 eV (33%) in rev-vdW-DF2, 0.48 eV (56%) in RPBE. Of 5 differences over 0.3 eV between those cases, r²SCAN+rVV10 had the right sign in 3, and was off by 0.45 eV (55%) on average. One reference was measured in supercritical CO₂, and one is our slope through two measured rates. No barrier of a metal precursor, or on a nitride, was checked. As a rough test of energies, one molecule's ligand exchanges in r²SCAN+rVV10 released this share of a whole cycle's measured heat, which includes the film's condensation: 72% for Al₂O₃. These checks, and any counts of repeated searches, are from calculations in our DFT code, another code. On our DFT code's structures for 81 cases, VASP's barriers and energies differed from that code's by a mean 0.016 eV in r²SCAN+rVV10 (1.4% of their mean size), by 0.009 eV or less in HSE06-D3(BJ) and RPBE (under 1%), and by 0.031 eV in rev-vdW-DF2 (3%). In the 38 quickest of 64 cases that were repeated whole, r²SCAN+rVV10's values differed by a median 0.013 eV (1%). But three of those searches ended with another path or site, and had values up to fourfold, or 1.5 eV, apart. RPBE has no dispersion term, so can put a state that dispersion binds, as it does a large adsorbed molecule, far too high. The methods' agreement is therefore also counted without it."}], "members": [{"member": "Cl", "note": "Its own record lists a doubt. Its largest rise ends at a product far above its lowest.", "r²SCAN+rVV10": 0.96, "HSE06-D3(BJ)": 0.89, "rev-vdW-DF2": 0.89, "RPBE": 0.88, "ωB97M-V on a cluster": 1.1}, {"member": "NMe₂", "note": "In such a lowest product the bridging N usually keeps both its H atoms, and the graft can gain a further bond to the surface, which the value includes.", "r²SCAN+rVV10": 0.78, "HSE06-D3(BJ)": 0.85, "rev-vdW-DF2": 0.76, "RPBE": 0.86}], "agreement": {"margin": 0.03, "all methods but RPBE and ωB97M-V on a cluster": {"on_each_member's_sign": {"agree": 2, "disagree": 0}, "on_each_pair's_order": {"agree": 1, "disagree": 0}}, "all methods": {"on_each_member's_sign": {"agree": 2, "disagree": 0}, "on_each_pair's_order": {"agree": 0, "disagree": 0, "too_close_to_tell": 1}}, "HSE06-D3(BJ) against r²SCAN+rVV10": {"on_each_member's_sign": {"agree": 2, "disagree": 0}, "on_each_pair's_order": {"agree": 1, "disagree": 0}, "mean_difference": 0.0, "mean_absolute_difference_as_percent_of_the_mean_size": 8.0, "mean_absolute_difference_in_changes_between_members_as_percent_of_their_mean_size": 77.8}, "rev-vdW-DF2 against r²SCAN+rVV10": {"on_each_member's_sign": {"agree": 2, "disagree": 0}, "on_each_pair's_order": {"agree": 1, "disagree": 0}, "mean_difference": -0.045, "mean_absolute_difference_as_percent_of_the_mean_size": 5.2, "mean_absolute_difference_in_changes_between_members_as_percent_of_their_mean_size": 27.8}, "RPBE against r²SCAN+rVV10": {"on_each_member's_sign": {"agree": 2, "disagree": 0}, "on_each_pair's_order": {"agree": 0, "disagree": 0, "too_close_to_tell": 1}, "mean_difference": 0.0, "mean_absolute_difference_as_percent_of_the_mean_size": 9.2, "mean_absolute_difference_in_changes_between_members_as_percent_of_their_mean_size": 88.9}}}, {"quantity": "the largest rise on the whole way from the reactants to the products, any desorption included, in eV", "methods_and_checks": [{"for": ["Cl"], "about": "Plane-wave PAW DFT on slabs in VASP 6.6.1, with no zero-point terms. A learned potential proposed the structures, r²SCAN+rVV10 converged them, and any other method is a single point on those. This sort of step missed our check against measurements. Against 4 measured apparent activation energies, of silanes with silica's OH and of water with Al–CH₃, with zero-point terms added, r²SCAN+rVV10 was off by 0.27 eV on average (31% of their mean size), and too low in 2. On the same structures the error was 0.26 eV (30%) in HSE06-D3(BJ), 0.28 eV (33%) in rev-vdW-DF2, 0.48 eV (56%) in RPBE. Of 5 differences over 0.3 eV between those cases, r²SCAN+rVV10 had the right sign in 3, and was off by 0.45 eV (55%) on average. One reference was measured in supercritical CO₂, and one is our slope through two measured rates. No barrier of a metal precursor, or on a nitride, was checked. As a rough test of energies, one molecule's ligand exchanges in r²SCAN+rVV10 released this share of a whole cycle's measured heat, which includes the film's condensation: 72% for Al₂O₃. These checks, and any counts of repeated searches, are from calculations in our DFT code, another code. On our DFT code's structures for 81 cases, VASP's barriers and energies differed from that code's by a mean 0.016 eV in r²SCAN+rVV10 (1.4% of their mean size), by 0.009 eV or less in HSE06-D3(BJ) and RPBE (under 1%), and by 0.031 eV in rev-vdW-DF2 (3%). In the 38 quickest of 64 cases that were repeated whole, r²SCAN+rVV10's values differed by a median 0.013 eV (1%). But three of those searches ended with another path or site, and had values up to fourfold, or 1.5 eV, apart. RPBE has no dispersion term, so can put a state that dispersion binds, as it does a large adsorbed molecule, far too high. The methods' agreement is therefore also counted without it. A value “on a cluster” is a hybrid's on the slab, corrected to the named method on a cluster that is cut from it, and so isn't independent of that hybrid's."}, {"for": ["NMe₂"], "about": "Plane-wave PAW DFT on slabs in VASP 6.6.1, with no zero-point terms. A learned potential proposed the structures, r²SCAN+rVV10 converged them, and any other method is a single point on those. This sort of step missed our check against measurements. Against 4 measured apparent activation energies, of silanes with silica's OH and of water with Al–CH₃, with zero-point terms added, r²SCAN+rVV10 was off by 0.27 eV on average (31% of their mean size), and too low in 2. On the same structures the error was 0.26 eV (30%) in HSE06-D3(BJ), 0.28 eV (33%) in rev-vdW-DF2, 0.48 eV (56%) in RPBE. Of 5 differences over 0.3 eV between those cases, r²SCAN+rVV10 had the right sign in 3, and was off by 0.45 eV (55%) on average. One reference was measured in supercritical CO₂, and one is our slope through two measured rates. No barrier of a metal precursor, or on a nitride, was checked. As a rough test of energies, one molecule's ligand exchanges in r²SCAN+rVV10 released this share of a whole cycle's measured heat, which includes the film's condensation: 72% for Al₂O₃. These checks, and any counts of repeated searches, are from calculations in our DFT code, another code. On our DFT code's structures for 81 cases, VASP's barriers and energies differed from that code's by a mean 0.016 eV in r²SCAN+rVV10 (1.4% of their mean size), by 0.009 eV or less in HSE06-D3(BJ) and RPBE (under 1%), and by 0.031 eV in rev-vdW-DF2 (3%). In the 38 quickest of 64 cases that were repeated whole, r²SCAN+rVV10's values differed by a median 0.013 eV (1%). But three of those searches ended with another path or site, and had values up to fourfold, or 1.5 eV, apart. RPBE has no dispersion term, so can put a state that dispersion binds, as it does a large adsorbed molecule, far too high. The methods' agreement is therefore also counted without it."}], "members": [{"member": "Cl", "note": "Its own record lists a doubt. Its largest rise ends at a product far above its lowest.", "r²SCAN+rVV10": 1.94, "HSE06-D3(BJ)": 1.86, "rev-vdW-DF2": 1.76, "RPBE": 1.09, "ωB97M-V on a cluster": 1.87}, {"member": "NMe₂", "note": "In such a lowest product the bridging N usually keeps both its H atoms, and the graft can gain a further bond to the surface, which the value includes.", "r²SCAN+rVV10": 0.78, "HSE06-D3(BJ)": 0.85, "rev-vdW-DF2": 0.76, "RPBE": 1.79}], "agreement": {"margin": 0.03, "all methods but RPBE and ωB97M-V on a cluster": {"on_each_member's_sign": {"agree": 2, "disagree": 0}, "on_each_pair's_order": {"agree": 1, "disagree": 0}}, "all methods": {"on_each_member's_sign": {"agree": 2, "disagree": 0}, "on_each_pair's_order": {"agree": 0, "disagree": 1}}, "HSE06-D3(BJ) against r²SCAN+rVV10": {"on_each_member's_sign": {"agree": 2, "disagree": 0}, "on_each_pair's_order": {"agree": 1, "disagree": 0}, "mean_difference": -0.005, "mean_absolute_difference_as_percent_of_the_mean_size": 5.5, "mean_absolute_difference_in_changes_between_members_as_percent_of_their_mean_size": 12.9}, "rev-vdW-DF2 against r²SCAN+rVV10": {"on_each_member's_sign": {"agree": 2, "disagree": 0}, "on_each_pair's_order": {"agree": 1, "disagree": 0}, "mean_difference": -0.1, "mean_absolute_difference_as_percent_of_the_mean_size": 7.4, "mean_absolute_difference_in_changes_between_members_as_percent_of_their_mean_size": 13.8}, "RPBE against r²SCAN+rVV10": {"on_each_member's_sign": {"agree": 2, "disagree": 0}, "on_each_pair's_order": {"agree": 0, "disagree": 1}, "mean_difference": 0.08, "mean_absolute_difference_as_percent_of_the_mean_size": 68.4, "mean_absolute_difference_in_changes_between_members_as_percent_of_their_mean_size": 160.3}}}, {"quantity": "the saddle's energy from the gas, in eV", "methods_and_checks": [{"for": ["Cl"], "about": "Plane-wave PAW DFT on slabs in VASP 6.6.1, with no zero-point terms. A learned potential proposed the structures, r²SCAN+rVV10 converged them, and any other method is a single point on those. This sort of step missed our check against measurements. Against 4 measured apparent activation energies, of silanes with silica's OH and of water with Al–CH₃, with zero-point terms added, r²SCAN+rVV10 was off by 0.27 eV on average (31% of their mean size), and too low in 2. On the same structures the error was 0.26 eV (30%) in HSE06-D3(BJ), 0.28 eV (33%) in rev-vdW-DF2, 0.48 eV (56%) in RPBE. Of 5 differences over 0.3 eV between those cases, r²SCAN+rVV10 had the right sign in 3, and was off by 0.45 eV (55%) on average. One reference was measured in supercritical CO₂, and one is our slope through two measured rates. No barrier of a metal precursor, or on a nitride, was checked. As a rough test of energies, one molecule's ligand exchanges in r²SCAN+rVV10 released this share of a whole cycle's measured heat, which includes the film's condensation: 72% for Al₂O₃. These checks, and any counts of repeated searches, are from calculations in our DFT code, another code. On our DFT code's structures for 81 cases, VASP's barriers and energies differed from that code's by a mean 0.016 eV in r²SCAN+rVV10 (1.4% of their mean size), by 0.009 eV or less in HSE06-D3(BJ) and RPBE (under 1%), and by 0.031 eV in rev-vdW-DF2 (3%). In the 38 quickest of 64 cases that were repeated whole, r²SCAN+rVV10's values differed by a median 0.013 eV (1%). But three of those searches ended with another path or site, and had values up to fourfold, or 1.5 eV, apart. RPBE has no dispersion term, so can put a state that dispersion binds, as it does a large adsorbed molecule, far too high. The methods' agreement is therefore also counted without it. A value “on a cluster” is a hybrid's on the slab, corrected to the named method on a cluster that is cut from it, and so isn't independent of that hybrid's."}, {"for": ["NMe₂"], "about": "Plane-wave PAW DFT on slabs in VASP 6.6.1, with no zero-point terms. A learned potential proposed the structures, r²SCAN+rVV10 converged them, and any other method is a single point on those. This sort of step missed our check against measurements. Against 4 measured apparent activation energies, of silanes with silica's OH and of water with Al–CH₃, with zero-point terms added, r²SCAN+rVV10 was off by 0.27 eV on average (31% of their mean size), and too low in 2. On the same structures the error was 0.26 eV (30%) in HSE06-D3(BJ), 0.28 eV (33%) in rev-vdW-DF2, 0.48 eV (56%) in RPBE. Of 5 differences over 0.3 eV between those cases, r²SCAN+rVV10 had the right sign in 3, and was off by 0.45 eV (55%) on average. One reference was measured in supercritical CO₂, and one is our slope through two measured rates. No barrier of a metal precursor, or on a nitride, was checked. As a rough test of energies, one molecule's ligand exchanges in r²SCAN+rVV10 released this share of a whole cycle's measured heat, which includes the film's condensation: 72% for Al₂O₃. These checks, and any counts of repeated searches, are from calculations in our DFT code, another code. On our DFT code's structures for 81 cases, VASP's barriers and energies differed from that code's by a mean 0.016 eV in r²SCAN+rVV10 (1.4% of their mean size), by 0.009 eV or less in HSE06-D3(BJ) and RPBE (under 1%), and by 0.031 eV in rev-vdW-DF2 (3%). In the 38 quickest of 64 cases that were repeated whole, r²SCAN+rVV10's values differed by a median 0.013 eV (1%). But three of those searches ended with another path or site, and had values up to fourfold, or 1.5 eV, apart. RPBE has no dispersion term, so can put a state that dispersion binds, as it does a large adsorbed molecule, far too high. The methods' agreement is therefore also counted without it."}], "members": [{"member": "Cl", "note": "Its own record lists a doubt. Its largest rise ends at a product far above its lowest.", "r²SCAN+rVV10": -1.12, "HSE06-D3(BJ)": -1.29, "rev-vdW-DF2": -0.95, "RPBE": -0.01, "ωB97M-V on a cluster": -1.09}, {"member": "NMe₂", "note": "In such a lowest product the bridging N usually keeps both its H atoms, and the graft can gain a further bond to the surface, which the value includes.", "r²SCAN+rVV10": -0.16, "HSE06-D3(BJ)": -0.04, "rev-vdW-DF2": 0.03, "RPBE": 1.79}], "agreement": {"margin": 0.03, "all methods but RPBE and ωB97M-V on a cluster": {"on_each_member's_sign": {"agree": 1, "disagree": 0, "too_close_to_tell": 1}, "on_each_pair's_order": {"agree": 1, "disagree": 0}}, "all methods": {"on_each_member's_sign": {"agree": 0, "disagree": 1, "too_close_to_tell": 1}, "on_each_pair's_order": {"agree": 1, "disagree": 0}}, "HSE06-D3(BJ) against r²SCAN+rVV10": {"on_each_member's_sign": {"agree": 2, "disagree": 0}, "on_each_pair's_order": {"agree": 1, "disagree": 0}, "mean_difference": -0.025, "mean_absolute_difference_as_percent_of_the_mean_size": 22.7, "mean_absolute_difference_in_changes_between_members_as_percent_of_their_mean_size": 30.2}, "rev-vdW-DF2 against r²SCAN+rVV10": {"on_each_member's_sign": {"agree": 1, "disagree": 0, "too_close_to_tell": 1}, "on_each_pair's_order": {"agree": 1, "disagree": 0}, "mean_difference": 0.18, "mean_absolute_difference_as_percent_of_the_mean_size": 28.1, "mean_absolute_difference_in_changes_between_members_as_percent_of_their_mean_size": 2.1}, "RPBE against r²SCAN+rVV10": {"on_each_member's_sign": {"agree": 0, "disagree": 1, "too_close_to_tell": 1}, "on_each_pair's_order": {"agree": 1, "disagree": 0}, "mean_difference": 1.53, "mean_absolute_difference_as_percent_of_the_mean_size": 239.1, "mean_absolute_difference_in_changes_between_members_as_percent_of_their_mean_size": 87.5}}}, {"quantity": "the adsorption energy, in eV", "methods_and_checks": [{"for": ["Cl"], "about": "Plane-wave PAW DFT on slabs in VASP 6.6.1, with no zero-point terms. A learned potential proposed the structures, r²SCAN+rVV10 converged them, and any other method is a single point on those. This sort of step missed our check against measurements. Against 4 measured apparent activation energies, of silanes with silica's OH and of water with Al–CH₃, with zero-point terms added, r²SCAN+rVV10 was off by 0.27 eV on average (31% of their mean size), and too low in 2. On the same structures the error was 0.26 eV (30%) in HSE06-D3(BJ), 0.28 eV (33%) in rev-vdW-DF2, 0.48 eV (56%) in RPBE. Of 5 differences over 0.3 eV between those cases, r²SCAN+rVV10 had the right sign in 3, and was off by 0.45 eV (55%) on average. One reference was measured in supercritical CO₂, and one is our slope through two measured rates. No barrier of a metal precursor, or on a nitride, was checked. As a rough test of energies, one molecule's ligand exchanges in r²SCAN+rVV10 released this share of a whole cycle's measured heat, which includes the film's condensation: 72% for Al₂O₃. These checks, and any counts of repeated searches, are from calculations in our DFT code, another code. On our DFT code's structures for 81 cases, VASP's barriers and energies differed from that code's by a mean 0.016 eV in r²SCAN+rVV10 (1.4% of their mean size), by 0.009 eV or less in HSE06-D3(BJ) and RPBE (under 1%), and by 0.031 eV in rev-vdW-DF2 (3%). In the 38 quickest of 64 cases that were repeated whole, r²SCAN+rVV10's values differed by a median 0.013 eV (1%). But three of those searches ended with another path or site, and had values up to fourfold, or 1.5 eV, apart. RPBE has no dispersion term, so can put a state that dispersion binds, as it does a large adsorbed molecule, far too high. The methods' agreement is therefore also counted without it. A value “on a cluster” is a hybrid's on the slab, corrected to the named method on a cluster that is cut from it, and so isn't independent of that hybrid's."}, {"for": ["NMe₂"], "about": "Plane-wave PAW DFT on slabs in VASP 6.6.1, with no zero-point terms. A learned potential proposed the structures, r²SCAN+rVV10 converged them, and any other method is a single point on those. This sort of step missed our check against measurements. Against 4 measured apparent activation energies, of silanes with silica's OH and of water with Al–CH₃, with zero-point terms added, r²SCAN+rVV10 was off by 0.27 eV on average (31% of their mean size), and too low in 2. On the same structures the error was 0.26 eV (30%) in HSE06-D3(BJ), 0.28 eV (33%) in rev-vdW-DF2, 0.48 eV (56%) in RPBE. Of 5 differences over 0.3 eV between those cases, r²SCAN+rVV10 had the right sign in 3, and was off by 0.45 eV (55%) on average. One reference was measured in supercritical CO₂, and one is our slope through two measured rates. No barrier of a metal precursor, or on a nitride, was checked. As a rough test of energies, one molecule's ligand exchanges in r²SCAN+rVV10 released this share of a whole cycle's measured heat, which includes the film's condensation: 72% for Al₂O₃. These checks, and any counts of repeated searches, are from calculations in our DFT code, another code. On our DFT code's structures for 81 cases, VASP's barriers and energies differed from that code's by a mean 0.016 eV in r²SCAN+rVV10 (1.4% of their mean size), by 0.009 eV or less in HSE06-D3(BJ) and RPBE (under 1%), and by 0.031 eV in rev-vdW-DF2 (3%). In the 38 quickest of 64 cases that were repeated whole, r²SCAN+rVV10's values differed by a median 0.013 eV (1%). But three of those searches ended with another path or site, and had values up to fourfold, or 1.5 eV, apart. RPBE has no dispersion term, so can put a state that dispersion binds, as it does a large adsorbed molecule, far too high. The methods' agreement is therefore also counted without it."}], "members": [{"member": "Cl", "note": "Its own record lists a doubt. Its largest rise ends at a product far above its lowest.", "r²SCAN+rVV10": -2.08, "HSE06-D3(BJ)": -2.19, "rev-vdW-DF2": -1.84, "RPBE": -0.88, "ωB97M-V on a cluster": -2.2}, {"member": "NMe₂", "note": "In such a lowest product the bridging N usually keeps both its H atoms, and the graft can gain a further bond to the surface, which the value includes.", "r²SCAN+rVV10": -0.94, "HSE06-D3(BJ)": -0.89, "rev-vdW-DF2": -0.72, "RPBE": 0.94}], "agreement": {"margin": 0.03, "all methods but RPBE and ωB97M-V on a cluster": {"on_each_member's_sign": {"agree": 2, "disagree": 0}, "on_each_pair's_order": {"agree": 1, "disagree": 0}}, "all methods": {"on_each_member's_sign": {"agree": 1, "disagree": 1}, "on_each_pair's_order": {"agree": 1, "disagree": 0}}, "HSE06-D3(BJ) against r²SCAN+rVV10": {"on_each_member's_sign": {"agree": 2, "disagree": 0}, "on_each_pair's_order": {"agree": 1, "disagree": 0}, "mean_difference": -0.03, "mean_absolute_difference_as_percent_of_the_mean_size": 5.3, "mean_absolute_difference_in_changes_between_members_as_percent_of_their_mean_size": 14.0}, "rev-vdW-DF2 against r²SCAN+rVV10": {"on_each_member's_sign": {"agree": 2, "disagree": 0}, "on_each_pair's_order": {"agree": 1, "disagree": 0}, "mean_difference": 0.23, "mean_absolute_difference_as_percent_of_the_mean_size": 15.2, "mean_absolute_difference_in_changes_between_members_as_percent_of_their_mean_size": 1.8}, "RPBE against r²SCAN+rVV10": {"on_each_member's_sign": {"agree": 1, "disagree": 1}, "on_each_pair's_order": {"agree": 1, "disagree": 0}, "mean_difference": 1.54, "mean_absolute_difference_as_percent_of_the_mean_size": 102.0, "mean_absolute_difference_in_changes_between_members_as_percent_of_their_mean_size": 59.6}}}, {"quantity": "the reaction energy, in eV", "methods_and_checks": [{"for": ["Cl"], "about": "Plane-wave PAW DFT on slabs in VASP 6.6.1, with no zero-point terms. A learned potential proposed the structures, r²SCAN+rVV10 converged them, and any other method is a single point on those. This sort of step missed our check against measurements. Against 4 measured apparent activation energies, of silanes with silica's OH and of water with Al–CH₃, with zero-point terms added, r²SCAN+rVV10 was off by 0.27 eV on average (31% of their mean size), and too low in 2. On the same structures the error was 0.26 eV (30%) in HSE06-D3(BJ), 0.28 eV (33%) in rev-vdW-DF2, 0.48 eV (56%) in RPBE. Of 5 differences over 0.3 eV between those cases, r²SCAN+rVV10 had the right sign in 3, and was off by 0.45 eV (55%) on average. One reference was measured in supercritical CO₂, and one is our slope through two measured rates. No barrier of a metal precursor, or on a nitride, was checked. As a rough test of energies, one molecule's ligand exchanges in r²SCAN+rVV10 released this share of a whole cycle's measured heat, which includes the film's condensation: 72% for Al₂O₃. These checks, and any counts of repeated searches, are from calculations in our DFT code, another code. On our DFT code's structures for 81 cases, VASP's barriers and energies differed from that code's by a mean 0.016 eV in r²SCAN+rVV10 (1.4% of their mean size), by 0.009 eV or less in HSE06-D3(BJ) and RPBE (under 1%), and by 0.031 eV in rev-vdW-DF2 (3%). In the 38 quickest of 64 cases that were repeated whole, r²SCAN+rVV10's values differed by a median 0.013 eV (1%). But three of those searches ended with another path or site, and had values up to fourfold, or 1.5 eV, apart. RPBE has no dispersion term, so can put a state that dispersion binds, as it does a large adsorbed molecule, far too high. The methods' agreement is therefore also counted without it. A value “on a cluster” is a hybrid's on the slab, corrected to the named method on a cluster that is cut from it, and so isn't independent of that hybrid's."}, {"for": ["NMe₂"], "about": "Plane-wave PAW DFT on slabs in VASP 6.6.1, with no zero-point terms. A learned potential proposed the structures, r²SCAN+rVV10 converged them, and any other method is a single point on those. This sort of step missed our check against measurements. Against 4 measured apparent activation energies, of silanes with silica's OH and of water with Al–CH₃, with zero-point terms added, r²SCAN+rVV10 was off by 0.27 eV on average (31% of their mean size), and too low in 2. On the same structures the error was 0.26 eV (30%) in HSE06-D3(BJ), 0.28 eV (33%) in rev-vdW-DF2, 0.48 eV (56%) in RPBE. Of 5 differences over 0.3 eV between those cases, r²SCAN+rVV10 had the right sign in 3, and was off by 0.45 eV (55%) on average. One reference was measured in supercritical CO₂, and one is our slope through two measured rates. No barrier of a metal precursor, or on a nitride, was checked. As a rough test of energies, one molecule's ligand exchanges in r²SCAN+rVV10 released this share of a whole cycle's measured heat, which includes the film's condensation: 72% for Al₂O₃. These checks, and any counts of repeated searches, are from calculations in our DFT code, another code. On our DFT code's structures for 81 cases, VASP's barriers and energies differed from that code's by a mean 0.016 eV in r²SCAN+rVV10 (1.4% of their mean size), by 0.009 eV or less in HSE06-D3(BJ) and RPBE (under 1%), and by 0.031 eV in rev-vdW-DF2 (3%). In the 38 quickest of 64 cases that were repeated whole, r²SCAN+rVV10's values differed by a median 0.013 eV (1%). But three of those searches ended with another path or site, and had values up to fourfold, or 1.5 eV, apart. RPBE has no dispersion term, so can put a state that dispersion binds, as it does a large adsorbed molecule, far too high. The methods' agreement is therefore also counted without it."}], "members": [{"member": "Cl", "note": "Its own record lists a doubt. Its largest rise ends at a product far above its lowest.", "r²SCAN+rVV10": -0.75, "HSE06-D3(BJ)": -0.95, "rev-vdW-DF2": -0.61, "RPBE": -0.04}, {"member": "NMe₂", "note": "In such a lowest product the bridging N usually keeps both its H atoms, and the graft can gain a further bond to the surface, which the value includes.", "r²SCAN+rVV10": -0.76, "HSE06-D3(BJ)": -0.82, "rev-vdW-DF2": -0.55, "RPBE": 0.43}], "agreement": {"margin": 0.03, "all methods but RPBE": {"on_each_member's_sign": {"agree": 2, "disagree": 0}, "on_each_pair's_order": {"agree": 0, "disagree": 0, "too_close_to_tell": 1}}, "all methods": {"on_each_member's_sign": {"agree": 1, "disagree": 1}, "on_each_pair's_order": {"agree": 0, "disagree": 0, "too_close_to_tell": 1}}, "HSE06-D3(BJ) against r²SCAN+rVV10": {"on_each_member's_sign": {"agree": 2, "disagree": 0}, "on_each_pair's_order": {"agree": 0, "disagree": 0, "too_close_to_tell": 1}, "mean_difference": -0.13, "mean_absolute_difference_as_percent_of_the_mean_size": 17.2, "mean_absolute_difference_in_changes_between_members_as_percent_of_their_mean_size": null}, "rev-vdW-DF2 against r²SCAN+rVV10": {"on_each_member's_sign": {"agree": 2, "disagree": 0}, "on_each_pair's_order": {"agree": 0, "disagree": 0, "too_close_to_tell": 1}, "mean_difference": 0.175, "mean_absolute_difference_as_percent_of_the_mean_size": 23.2, "mean_absolute_difference_in_changes_between_members_as_percent_of_their_mean_size": null}, "RPBE against r²SCAN+rVV10": {"on_each_member's_sign": {"agree": 1, "disagree": 1}, "on_each_pair's_order": {"agree": 0, "disagree": 0, "too_close_to_tell": 1}, "mean_difference": 0.95, "mean_absolute_difference_as_percent_of_the_mean_size": 125.8, "mean_absolute_difference_in_changes_between_members_as_percent_of_their_mean_size": null}}}]}